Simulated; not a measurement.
{"formula": "CdZn4O5", "space_group": "I-4m2", "property": "Raman spectrum", "method": {"name": "harmonic modes at Γ, from force constants, Born charges and Raman tensors by perturbation theory in r²SCAN, with Placzek's formula for a powder's areas at 532 nm and 300 K, off resonance", "program": "The DFT code, with our own scripts for the modes, their symmetries and their areas", "known_error": "In our tests on 40 insulators, half of 110 measured Raman lines were met within 1.4%, and nine in ten within 7%; the line of largest area was the one that is measured strongest in 8 of 10 crystals (whose spectra we took from memory), and no efficiency was set against a measured one."}, "notes": ["Strongest means of largest area. Widths aren't calculated, and a narrow line may stand taller.", "Only a few kinds of bond are examined in naming a mode's motion, so it may also stretch others.", "Polar modes are given at their transverse frequencies, with only the Raman area that is scattered within about 15 cm⁻¹ of those. Their longitudinal and oblique waves scatter at other frequencies, and are left out of the lines, the total and the shares.", "The remaining notes are on the crystal's structure and ground state.", "The gap of an oxide of Zn, Cd, In or tetravalent Sn in r²SCAN is often half the real one."], "caution": "Some of these results are doubtful; see the notes after them.", "values": {"lines_allowed_by_symmetry": 18, "strongest_line_cm-1": 538, "strongest_line_percent_of_area": 85, "strongest_line_efficiency_1e-9_per_cm_per_sr": 4100, "total_efficiency_1e-9_per_cm_per_sr": 4800, "lines": [{"frequency_cm-1": 57, "symmetry": "E", "area_percent_of_strongest": 1, "kinetic_energy_and_motion": "Cd 52%, Zn 36%"}, {"frequency_cm-1": 82, "symmetry": "E", "area_percent_of_strongest": "<1", "kinetic_energy_and_motion": "Zn 75%"}, {"frequency_cm-1": 110, "symmetry": "E", "area_percent_of_strongest": "<1", "kinetic_energy_and_motion": "Zn 84%"}, {"frequency_cm-1": 129, "symmetry": "E", "area_percent_of_strongest": "<1", "kinetic_energy_and_motion": "Zn 90%"}, {"frequency_cm-1": 135, "symmetry": "B2", "area_percent_of_strongest": "<1", "kinetic_energy_and_motion": "Zn 46%, Cd 42%"}, {"frequency_cm-1": 151, "symmetry": "A1", "area_percent_of_strongest": "<1", "kinetic_energy_and_motion": "Zn 86%"}, {"frequency_cm-1": 232, "symmetry": "B2", "area_percent_of_strongest": "<1", "kinetic_energy_and_motion": "Zn 71%, Cd 26%"}, {"frequency_cm-1": 242, "symmetry": "A1", "area_percent_of_strongest": "<1", "kinetic_energy_and_motion": "Zn 97%"}, {"frequency_cm-1": 355, "symmetry": "E", "area_percent_of_strongest": 1, "kinetic_energy_and_motion": "O 88%"}, {"frequency_cm-1": 383, "symmetry": "B2", "area_percent_of_strongest": "<1", "kinetic_energy_and_motion": "O 82%, Zn 16%; stretches Zn–O"}, {"frequency_cm-1": 402, "symmetry": "E", "area_percent_of_strongest": 2, "kinetic_energy_and_motion": "O 83%, Zn 16%; stretches Zn–O"}, {"frequency_cm-1": 417, "symmetry": "E", "area_percent_of_strongest": "<1", "kinetic_energy_and_motion": "O 85%, Zn 15%; stretches Zn–O"}, {"frequency_cm-1": 450, "symmetry": "E", "area_percent_of_strongest": "<1", "kinetic_energy_and_motion": "O 89%; stretches Zn–O"}, {"frequency_cm-1": 470, "symmetry": "E", "area_percent_of_strongest": "<1", "kinetic_energy_and_motion": "O 90%; stretches Zn–O"}, {"frequency_cm-1": 531, "symmetry": "B2", "area_percent_of_strongest": "<1", "kinetic_energy_and_motion": "O 97%; stretches Zn–O"}, {"frequency_cm-1": 533, "symmetry": "A1", "area_percent_of_strongest": 12, "kinetic_energy_and_motion": "O 97%; stretches Zn–O"}, {"frequency_cm-1": 538, "symmetry": "A1", "area_percent_of_strongest": 100, "kinetic_energy_and_motion": "O 86%; stretches Zn–O"}, {"frequency_cm-1": 545, "symmetry": "B2", "area_percent_of_strongest": "<1", "kinetic_energy_and_motion": "O 88%; stretches Zn–O"}], "optical_modes_by_where_symmetry_allows_them": {"Raman": "4A1", "Raman and infrared": "5B2 + 9E"}, "mean_electronic_permittivity": 5.18}, "structure": {"cell": {"a": 3.276, "c": 23.46}, "sites": [["Cd", "2a", 0, 0, 0], ["Zn", "4e", 0, 0, 0.2028], ["Zn", "4e", 0, 0, 0.3914], ["O", "2c", 0, 0.5, 0.25], ["O", "4f", 0, 0.5, 0.0615], ["O", "4f", 0, 0.5, 0.6557]], "relaxed_in": "r²SCAN", "starting_structure": "a calculated one, made by putting other elements into a structure from the Materials Project or the Crystallography Open Database and relaxing it with the learned potential PET-OMat"}, "ground_state": {"method": "r²SCAN", "program": "dft", "energy_above_hull_meV_per_atom": 38, "magnetic_order": "none"}, "notes_on_the_results": {"notes": ["In the vibration at 538 cm⁻¹, with the largest move of an atom taken as 0.1 Å, the first-order changes of length include −0.06 to +0.07 Å for Zn–O (1.97 to 1.98 Å long) and +0.05 Å for Cd–O (2.18 Å long).", "For the three strongest lines, the sites with at least 15% of the kinetic energy are: O3 (55%) and O2 (30%) in the A1 line at 538 cm⁻¹; O2 (64%) and O3 (33%) in the A1 line at 533 cm⁻¹; O2 (41%) and O3 (29%) in the E line at 402 cm⁻¹. An element's sites are numbered in the structure's order.", "With a least direct gap of only 0.72 eV in r²SCAN, the Raman strengths are rough, and in our test a gap of 1.2 eV gave ZnO the wrong strongest line. They grow fast as a gap narrows, so any error in the gap shows in them, and a laser of 2.33 eV that is near the real gap, or above it, gives other strengths, by resonance.", "A separate calculation of its harmonic spectrum, by frozen waves, found no imaginary mode at its own wavevectors."]}, "run_times": {"this_property": ["r²SCAN DFPT Γ-point phonons, permittivity and Born charges with their ground state (10 atoms, 288 k-points, 1,944-point k-mesh for the density and further k-points of its own for the field's response): 9.3 min on 4 vCPUs (Intel Xeon 6975P-C).", "r²SCAN DFPT Raman tensors and χ⁽²⁾ with their ground state (10 atoms, 81 k-points, 3,125-point k-mesh for the density and further k-points of its own for the field's response): 25 min on 16 vCPUs (AMD EPYC).", "Together these used 7.4 vCPU-hours."]}}